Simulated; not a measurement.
{"formula": "TaCo2Zn", "space_group": "Fm-3m", "property": "magnetocrystalline anisotropy and orbital moments", "method": {"name": "r²SCAN with spin–orbit coupling, in the projected form, by second variation, summed by tetrahedra", "program": "dft", "known_error": "On 20 ferromagnetic metals in our tests, given their measured structures and orders, it had the measured easy direction for 16 and the anisotropy constant within a factor of two for 10, but another order can reverse its sign. r²SCAN has no unique form for spins that can tilt. On 60 random magnets with small cells, in the DFT code but with smearing, older PAW data and coarser k-meshes, the spin–orbit part in its multicollinear form, which we trust less, differed from the projected form's by a median of 21%, and had the other sign for 6. In the projected form, second variation came within 10% of self-consistent runs for 56 of the 58 of those that had both."}, "notes": ["With so heavy an element, second variation can be a third off a self-consistent result.", "The anisotropy is for 0 K, and includes the dipolar energy. We haven't tested the orbital moments against measurements.", "The remaining notes are on the crystal's structure and ground state.", "r²SCAN can give a metal moments that are too large, or that the real one lacks, and can choose the wrong order."], "caution": "The crystal's structure or ground state is in some doubt; see the notes after the results.", "values": {"anisotropy_constant_MJ_per_m3": -2.0, "anisotropy_energy_meV_per_magnetic_atom": -0.32, "easy_plane_at_right_angles_to": "c", "direction_is_clear_of_the_k_point_error": true, "orbital_moments_μB": {"spins along c": {"Co": 0.066}, "spins along a": {"Co": 0.063}}}, "structure": {"cell": {"a": 5.904}, "sites": [["Ta", "4a", 0, 0, 0], ["Co", "8c", 0.25, 0.25, 0.25], ["Zn", "4b", 0.5, 0.5, 0.5]], "relaxed_in": "r²SCAN", "starting_structure": "a calculated one from the Materials Project"}, "ground_state": {"method": "r²SCAN", "program": "dft", "energy_above_hull_meV_per_atom": 0, "magnetic_order": "antiferromagnetic"}, "notes_on_the_results": {"notes": ["In the calculated order, spins are opposed in 1/3 of the Co–Co pairs at 2.95 Å and in 2/3 at 4.17 Å. The real crystal's pattern can be another.", "Spin–orbit coupling is added to the collinear state by second variation. In r²SCAN the spin moments within atomic spheres are Co ±1.29 μB.", "The spins lie in the plane at right angles to c. Along c they cost 0.320 meV per magnetic atom more, so K = −2.00 MJ/m³, to within about 0.08 from the k-points and how they are summed. The order has less symmetry than the crystal, and this is for the domain whose spins are reversed by the shortest step along [011] and kept by that along [110].", "In meV per magnetic atom, the energy along a less that along c is made of −0.296 from spin–orbit coupling in second variation with smearing, −0.005 from removing the smearing and −0.019 from the dipolar fields between the atoms (without a sample's shape). Half the change in each element's spin–orbit energy is Ta −0.170, Co −0.115, Zn +0.025. That splits what two elements cause together equally between them, and would add up to the first part if second order were exact.", "Orbital moments are means over a site's atoms, projected on orthogonalised (Löwdin) atomic orbitals, in second variation, and positive where parallel to the atom's spin.", "The dipolar part is summed over the spin density of the run without spin–orbit coupling. It leaves out each atom's field on itself, taking an atom to be all the points that lie nearest to it. With touching spheres as the atoms, it would be −0.018 meV per magnetic atom, in place of −0.019.", "In its projected form, r²SCAN sees the spin density only along the direction that is being tested, so a tilt of the spins away from that direction has no exchange field.", "The finest k-mesh has 15,309 points. The directions' energies are summed on it by tetrahedra, which have no smearing but converge more slowly with the k-mesh. The density, the spin and orbital moments and the elements' shares have a Gaussian smearing of 0.1 eV. The PAW data and the cutoff, of 561 eV, are the defaults of the DFT code.", "The remaining notes are on the crystal's structure and ground state.", "In its magnetic order, a distortion strains the crystal by up to 2.5%, which is averaged out in the structure that is given."]}, "run_times": {"this_property": ["r²SCAN single point (8 atoms, 567 k-points, spin-polarised): 32 s on 4 vCPUs (Intel Xeon).", "NumPy and SciPy, dipolar sum over the spin density: 5 s on 4 vCPUs (Intel Xeon).", "r²SCAN single point with force-theorem magnetic anisotropy, continued from the converged state, 2 runs (8 atoms, 567 k-points, spin-polarised): 5.3 min (4,536-point k-mesh for the non-self-consistent bands) and 8.9 min (15,309-point k-mesh for the non-self-consistent bands) on 4 vCPUs (Intel Xeon).", "Together these used 59 vCPU-minutes."]}}